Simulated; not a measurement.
{"material": "SrVO₃ on AlN(10-10)", "family": "contacts to nitride semiconductors", "design": {"semiconductor": "AlN", "face": "(10-10)", "contact": "SrVO3"}, "name": "SrVO₃ on AlN(10-10)", "semiconductor": "AlN", "semiconductor_face": "(10-10)", "contact": "SrVO3", "contact_structure": "relaxed from COD 1512117", "contact_space_group": "Pm-3m", "spin": "none, so any magnetic order is left out", "terminating_element": null, "segregated_element": null, "method": "Periodic cells of alternating semiconductor and contact, each with two interfaces and its own orientation of the contact, which takes the strain. The learned potential PET-MAD chose each cell's endings and arrangement. Our DFT code then relaxed all but the semiconductor's middle in r²SCAN (PAW, 480 eV). A barrier joins r²SCAN's Fermi level to the bulk's HSE06 band edges through the electrostatic potential in that middle, with spin–orbit coupling in the valence edge. It and the interface energy are means of the cell's two interfaces. The interface energy is against the bulk semiconductor and the strained contact, whose strain energy is the learned potential's, at the chemical potentials given, which are in the middle of any range that is left free, and against the pure element for any added atoms. That with no reservoir has each cell at the potentials that favour it least, of those that the two crystals allow. A relaxation has settled once its forces are under 0.12 eV/Å and the next step promises under 0.03 eV, or once they are under 0.35 eV/Å and two steps have gained under 0.03 eV.", "check_against_measurements": {"summary": "This method failed its comparison with measurements on such contacts. Against published electron barriers of 13 contacts on GaN and AlN, it was 1.16 eV off (root mean square), though studies of n-type and p-type layers differ by more than that among themselves. Within one study, the difference between two contacts was 1.00 eV off, which is worse than the 0.42 eV of predicting none. AlGaN₂, BN, most compounds and interface energies are unchecked. That comparison came before the search was made to favour stoichiometric faces, and a rerun of most of its cases was still worse than predicting none. The calculated gaps of GaN and AlN are 3.15 and 5.61 eV, against a measured 3.43 (Liu et al., MRS Proceedings) and 6.02 (Physical Review B 82, 075208, 2010). So these values are this method's, and aren't known to be a real contact's.", "properties": {}}, "notes": ["with one cell, the barrier is that of the arrangement found, and another search could give a different one", "every interface is clean and at 0 K; the search lets the outer 3 to 4 Å of each crystal mix, which for a reactive metal can take up most or all of the contact, as that may be only 11 Å thick", "the search is short and can miss the lowest arrangement, and the barriers have no image lowering or band bending", "the k-mesh is shifted to leave out the zone's centre, so states at a band's very edge aren't sampled; a negative barrier means that the Fermi level lies in the band, and its size is rough", "VASP supplied the band edges' small steps from the k-mesh to the true extrema, and the spin–orbit shift", "in choosing the cells, any more or less N than a stoichiometric face has was priced at whichever end of the semiconductor's range of chemical potentials favours it least"], "electron_barrier_eV": 3.52, "hole_barrier_eV": 2.08, "hse06_band_gap_eV": 5.61, "interface_energy_J_per_m2": 0.07, "interface_energy_with_no_reservoir_J_per_m2": 2.45, "values_are": "means over the cells", "cells_without_a_result": 0, "barrier_standard_error_eV": 0.27, "barrier_standard_error_is": "from the 0.27 eV by which such a contact's cells usually scatter", "chemical_potentials_against_the_elements_eV": {"Al": -1.63, "N": -1.63, "Sr": -5.05, "V": -5.05, "O": -1.68}, "cells": [{"contact_face": "(110)", "contact_strains_percent": [6.1, -6.3], "area_angstrom2": 61.8, "formula": "Al72N69O49Sr15V15", "electron_barrier_eV": 3.52, "hole_barrier_eV": 2.08, "interface_energy_J_per_m2": 0.07, "rough_electron_barriers_at_the_semiconductors_upper_and_lower_faces_from_the_field_in_its_middle_eV": [3.3, 3.75], "k_mesh": [4, 4, 1], "largest_force_eV_per_angstrom": 0.083, "relaxation_settled": true, "thickest_mixed_layer_angstrom": 0.4, "contact_atoms": 79, "contact_atoms_over_3.6_angstrom_from_the_semiconductors": 53, "structure_from_the_learned_potential": {"lattice_angstrom": [[6.212, 0.0, 0.0], [0.0, 9.947, 0.0], [0.323, -0.83, 39.257]], "species": ["O", "O", "O", "O", "O", "O", "Sr", "O", "V", "V", "V", "O", "Sr", "Sr", "O", "O", "O", "O", "Al", "N", "Al", "Al", "N", "Al", "N", "O", "N", "N", "Al", "Al", "N", "N", "Al", "Al", "Al", "Al", "Al", "Al", "N", "N", "N", "N", "N", "N", "N", "N", "Al", "Al", "Al", "Al", "Al", "N", "Al", "N", "Al", "N", "Al", "N", "Al", "N", "Al", "N", "Al", "N", "Al", "N", "Al", "N", "Al", "N", "Al", "N", "Al", "N", "Al", "N", "Al", "N", "Al", "N", "Al", "N", "Al", "N", "Al", "N", "Al", "N", "Al", "N", "Al", "N", "Al", "N", "Al", "N", "Al", "N", "Al", "N", "Al", "N", "Al", "N", "Al", "N", "Al", "N", "Al", "N", "Al", "N", "Al", "N", "Al", "N", "Al", "N", "Al", "N", "Al", "N", "Al", "N", "Al", "N", "Al", "N", "Al", "N", "Al", "Al", "Al", "Al", "N", "N", "N", "N", "N", "N", "N", "Al", "Al", "N", "Al", "Al", "Al", "Al", "N", "N", "Al", "N", "Al", "N", "O", "O", "N", "Al", "Al", "Al", "Al", "N", "O", "O", "O", "O", "Sr", "O", "Sr", "O", "V", "V", "V", "Sr", "O", "O", "O", "O", "O", "O", "O", "V", "V", "V", "O", "O", "O", "Sr", "Sr", "Sr", "O", "O", "O", "O", "O", "O", "V", "V", "V", "O", "O", "O", "Sr", "Sr", "Sr", "O", "O", "O", "O", "O", "O", "V", "V", "V", "O", "O", "O", "Sr", "Sr", "Sr"], "cartesian_positions_angstrom": [[3.066, 1.133, -15.621], [0.781, 4.522, -15.599], [2.837, 6.172, -15.539], [0.793, 9.555, -15.532], [4.897, 7.924, -15.305], [5.148, 2.478, -14.688], [4.868, 5.156, -14.389], [2.744, 3.483, -14.294], [0.004, 8.627, -14.318], [3.598, 1.954, -14.202], [1.763, 5.33, -14.183], [0.854, 7.096, -14.134], [3.008, 8.219, -13.724], [0.813, 2.271, -13.199], [3.125, 0.717, -12.963], [0.499, 4.844, -12.921], [3.052, 5.71, -12.891], [6.09, 9.774, -12.945], [3.098, 4.94, -11.229], [3.111, 8.179, -11.214], [3.108, 0.091, -11.177], [0.081, 4.854, -11.151], [3.062, 3.095, -11.16], [6.17, 9.838, -11.116], [6.205, 3.031, -11.046], [0.004, 8.053, -10.933], [4.698, 5.584, -10.414], [1.51, 0.594, -10.359], [4.62, 2.511, -10.326], [4.602, 7.466, -10.327], [1.578, 5.605, -10.312], [4.663, 0.596, -10.318], [1.623, 7.481, -10.31], [1.559, 2.512, -10.238], [4.666, 4.979, -8.553], [1.566, 4.988, -8.511], [1.547, 9.951, -8.515], [4.649, 9.95, -8.51], [4.652, 8.051, -8.521], [1.562, 8.063, -8.509], [4.643, 3.088, -8.5], [1.555, 3.091, -8.458], [6.212, 5.574, -7.64], [3.122, 5.578, -7.634], [3.098, 0.602, -7.63], [6.205, 0.598, -7.631], [0.0, 7.471, -7.63], [6.196, 2.505, -7.616], [3.11, 7.474, -7.612], [3.109, 2.507, -7.6], [3.105, 0.013, -5.826], [3.106, 8.063, -5.824], [3.11, 4.988, -5.83], [3.107, 3.09, -5.814], [6.212, 0.012, -5.829], [6.212, 8.06, -5.833], [6.21, 4.987, -5.834], [6.209, 3.087, -5.823], [1.553, 7.475, -4.931], [1.553, 5.576, -4.931], [1.553, 2.501, -4.931], [1.553, 0.602, -4.931], [4.659, 7.475, -4.931], [4.659, 5.576, -4.931], [4.659, 2.501, -4.931], [4.659, 0.602, -4.931], [4.659, 0.014, -3.138], [4.659, 8.062, -3.138], [4.659, 4.988, -3.138], [4.659, 3.089, -3.138], [1.553, 0.014, -3.138], [1.553, 8.062, -3.138], [1.553, 4.988, -3.138], [1.553, 3.089, -3.138], [3.106, 7.475, -2.242], [3.106, 5.576, -2.242], [3.106, 2.501, -2.242], [3.106, 0.602, -2.242], [6.212, 7.475, -2.242], [6.212, 5.576, -2.242], [6.212, 2.501, -2.242], [6.212, 0.602, -2.242], [6.212, 0.014, -0.448], [6.212, 8.062, -0.448], [6.212, 4.988, -0.448], [6.212, 3.089, -0.448], [3.106, 0.014, -0.448], [3.106, 8.062, -0.448], [3.106, 4.988, -0.448], [3.106, 3.089, -0.448], [4.659, 7.475, 0.448], [4.659, 5.576, 0.448], [4.659, 2.501, 0.448], [4.659, 0.602, 0.448], [1.553, 7.475, 0.448], [1.553, 5.576, 0.448], [1.553, 2.501, 0.448], [1.553, 0.602, 0.448], [1.553, 0.014, 2.242], [1.553, 8.062, 2.242], [1.553, 4.988, 2.242], [1.553, 3.089, 2.242], [4.659, 0.014, 2.242], [4.659, 8.062, 2.242], [4.659, 4.988, 2.242], [4.659, 3.089, 2.242], [6.212, 7.475, 3.138], [6.212, 5.576, 3.138], [6.212, 2.501, 3.138], [6.212, 0.602, 3.138], [3.106, 7.475, 3.138], [3.106, 5.576, 3.138], [3.106, 2.501, 3.138], [3.106, 0.602, 3.138], [3.106, 0.014, 4.931], [3.106, 8.062, 4.931], [3.106, 4.988, 4.931], [3.106, 3.089, 4.931], [6.212, 0.014, 4.931], [6.212, 8.062, 4.931], [6.212, 4.988, 4.931], [6.212, 3.089, 4.931], [1.556, 7.476, 5.827], [1.554, 5.579, 5.822], [1.557, 2.501, 5.823], [1.553, 0.603, 5.826], [4.655, 7.477, 5.83], [4.657, 5.578, 5.825], [4.657, 2.498, 5.826], [4.658, 0.6, 5.837], [1.559, 4.994, 7.606], [4.655, 4.989, 7.61], [1.555, 9.962, 7.613], [4.656, 9.964, 7.637], [1.568, 3.093, 7.625], [4.657, 3.085, 7.628], [4.646, 8.065, 7.636], [1.56, 8.063, 7.636], [0.002, 5.585, 8.48], [3.104, 5.579, 8.512], [0.013, 0.597, 8.514], [0.013, 2.489, 8.489], [6.208, 7.48, 8.499], [3.092, 0.591, 8.532], [3.11, 2.488, 8.526], [3.104, 7.478, 8.544], [6.187, 4.98, 10.251], [3.137, 4.98, 10.301], [0.015, 3.103, 10.276], [6.188, 8.077, 10.301], [0.06, 9.975, 10.328], [3.142, 3.089, 10.361], [3.041, 9.978, 10.352], [3.108, 8.065, 10.42], [4.655, 0.614, 10.905], [1.543, 5.685, 10.95], [4.668, 5.485, 11.149], [4.724, 2.405, 11.14], [1.552, 2.569, 11.178], [4.693, 7.331, 11.167], [1.496, 7.5, 11.192], [1.551, 0.718, 11.258], [1.405, 3.484, 12.775], [1.265, 8.171, 12.855], [5.107, 2.235, 12.884], [4.942, 7.383, 12.925], [5.208, 4.774, 13.612], [5.329, 9.637, 14.118], [1.146, 1.125, 13.907], [1.146, 5.872, 14.12], [6.173, 8.029, 14.123], [2.0, 4.329, 14.277], [4.329, 1.388, 14.338], [3.096, 7.763, 14.375], [3.197, 2.785, 14.386], [3.167, 0.3, 15.33], [3.268, 5.293, 15.357], [1.091, 3.605, 15.56], [5.315, 7.05, 15.474], [1.077, 8.704, 15.506], [5.276, 1.953, 15.658], [4.29, 6.092, 16.855], [0.107, 2.84, 16.984], [2.118, 9.512, 16.868], [3.186, 7.806, 16.866], [5.288, 4.513, 16.922], [1.147, 1.192, 16.927], [1.13, 6.185, 16.853], [3.211, 2.868, 16.959], [5.245, 9.44, 16.918], [3.198, 5.32, 18.188], [5.305, 2.04, 18.351], [1.133, 8.667, 18.238], [1.149, 3.692, 18.266], [3.234, 0.392, 18.189], [5.275, 6.97, 18.231], [2.175, 4.532, 19.567], [4.22, 1.176, 19.607], [0.106, 7.809, 19.602], [1.137, 6.168, 19.597], [3.213, 2.847, 19.639], [5.266, 9.46, 19.606], [5.262, 4.544, 19.612], [1.133, 1.136, 19.59], [3.207, 7.81, 19.548], [1.113, 3.677, 20.946], [3.185, 0.33, 20.928], [5.279, 6.987, 21.026], [5.244, 1.941, 21.132], [1.133, 8.633, 20.966], [3.192, 5.35, 20.975], [0.222, 2.845, 22.245], [2.188, 9.458, 22.282], [4.143, 6.192, 22.334], [5.235, 4.433, 22.367], [1.166, 1.225, 22.336], [3.18, 7.805, 22.332], [3.194, 2.873, 22.25], [5.298, 9.457, 22.215], [1.103, 6.11, 22.261]]}, "structure_relaxed_in_r2scan": {"lattice_angstrom": [[6.212, 0.0, 0.0], [0.0, 9.947, 0.0], [0.308, -0.824, 39.295]], "species": ["O", "O", "O", "O", "O", "O", "Sr", "O", "V", "V", "V", "O", "Sr", "Sr", "O", "O", "O", "O", "Al", "N", "Al", "Al", "N", "Al", "N", "O", "N", "N", "Al", "Al", "N", "N", "Al", "Al", "Al", "Al", "Al", "Al", "N", "N", "N", "N", "N", "N", "N", "N", "Al", "Al", "Al", "Al", "Al", "N", "Al", "N", "Al", "N", "Al", "N", "Al", "N", "Al", "N", "Al", "N", "Al", "N", "Al", "N", "Al", "N", "Al", "N", "Al", "N", "Al", "N", "Al", "N", "Al", "N", "Al", "N", "Al", "N", "Al", "N", "Al", "N", "Al", "N", "Al", "N", "Al", "N", "Al", "N", "Al", "N", "Al", "N", "Al", "N", "Al", "N", "Al", "N", "Al", "N", "Al", "N", "Al", "N", "Al", "N", "Al", "N", "Al", "N", "Al", "N", "Al", "N", "Al", "N", "Al", "N", "Al", "N", "Al", "N", "Al", "Al", "Al", "Al", "N", "N", "N", "N", "N", "N", "N", "Al", "Al", "N", "Al", "Al", "Al", "Al", "N", "N", "Al", "N", "Al", "N", "O", "O", "N", "Al", "Al", "Al", "Al", "N", "O", "O", "O", "O", "Sr", "O", "Sr", "O", "V", "V", "V", "Sr", "O", "O", "O", "O", "O", "O", "O", "V", "V", "V", "O", "O", "O", "Sr", "Sr", "Sr", "O", "O", "O", "O", "O", "O", "V", "V", "V", "O", "O", "O", "Sr", "Sr", "Sr", "O", "O", "O", "O", "O", "O", "V", "V", "V", "O", "O", "O", "Sr", "Sr", "Sr"], "cartesian_positions_angstrom": [[3.086, 1.129, -15.648], [0.791, 4.542, -15.618], [2.844, 6.16, -15.549], [0.804, 9.574, -15.542], [4.935, 7.884, -15.352], [5.153, 2.495, -14.686], [4.855, 5.103, -14.404], [2.736, 3.462, -14.307], [0.018, 8.641, -14.337], [3.599, 1.942, -14.224], [1.751, 5.356, -14.189], [0.887, 7.109, -14.159], [3.044, 8.191, -13.734], [0.814, 2.27, -13.199], [3.117, 0.712, -12.974], [0.491, 4.857, -12.93], [3.064, 5.716, -12.902], [6.061, 9.782, -12.952], [3.099, 4.949, -11.236], [3.113, 8.182, -11.211], [3.108, 0.093, -11.189], [0.079, 4.862, -11.156], [3.066, 3.106, -11.162], [6.162, 9.843, -11.126], [6.207, 3.041, -11.043], [0.003, 8.063, -10.933], [4.696, 5.591, -10.405], [1.51, 0.6, -10.365], [4.619, 2.52, -10.327], [4.602, 7.471, -10.324], [1.58, 5.612, -10.314], [4.657, 0.602, -10.317], [1.621, 7.485, -10.315], [1.564, 2.522, -10.244], [4.666, 4.982, -8.556], [1.566, 4.991, -8.518], [1.547, 9.958, -8.525], [4.647, 9.956, -8.515], [4.652, 8.056, -8.518], [1.562, 8.068, -8.512], [4.644, 3.092, -8.495], [1.556, 3.095, -8.457], [6.213, 5.577, -7.637], [3.122, 5.582, -7.632], [3.097, 0.606, -7.629], [6.206, 0.6, -7.631], [0.0, 7.473, -7.632], [6.198, 2.508, -7.62], [3.108, 7.478, -7.614], [3.11, 2.511, -7.602], [3.104, 0.015, -5.831], [3.106, 8.065, -5.822], [3.11, 4.988, -5.834], [3.107, 3.091, -5.811], [6.212, 0.013, -5.834], [6.212, 8.061, -5.832], [6.21, 4.986, -5.838], [6.209, 3.088, -5.82], [1.553, 7.475, -4.931], [1.553, 5.576, -4.931], [1.553, 2.501, -4.931], [1.553, 0.602, -4.931], [4.659, 7.475, -4.931], [4.659, 5.576, -4.931], [4.659, 2.501, -4.931], [4.659, 0.602, -4.931], [4.659, 0.014, -3.138], [4.659, 8.062, -3.138], [4.659, 4.988, -3.138], [4.659, 3.089, -3.138], [1.553, 0.014, -3.138], [1.553, 8.062, -3.138], [1.553, 4.988, -3.138], [1.553, 3.089, -3.138], [3.106, 7.475, -2.242], [3.106, 5.576, -2.242], [3.106, 2.501, -2.242], [3.106, 0.602, -2.242], [6.212, 7.475, -2.242], [6.212, 5.576, -2.242], [6.212, 2.501, -2.242], [6.212, 0.602, -2.242], [6.212, 0.014, -0.448], [6.212, 8.062, -0.448], [6.212, 4.988, -0.448], [6.212, 3.089, -0.448], [3.106, 0.014, -0.448], [3.106, 8.062, -0.448], [3.106, 4.988, -0.448], [3.106, 3.089, -0.448], [4.659, 7.475, 0.448], [4.659, 5.576, 0.448], [4.659, 2.501, 0.448], [4.659, 0.602, 0.448], [1.553, 7.475, 0.448], [1.553, 5.576, 0.448], [1.553, 2.501, 0.448], [1.553, 0.602, 0.448], [1.553, 0.014, 2.242], [1.553, 8.062, 2.242], [1.553, 4.988, 2.242], [1.553, 3.089, 2.242], [4.659, 0.014, 2.242], [4.659, 8.062, 2.242], [4.659, 4.988, 2.242], [4.659, 3.089, 2.242], [6.212, 7.475, 3.138], [6.212, 5.576, 3.138], [6.212, 2.501, 3.138], [6.212, 0.602, 3.138], [3.106, 7.475, 3.138], [3.106, 5.576, 3.138], [3.106, 2.501, 3.138], [3.106, 0.602, 3.138], [3.106, 0.014, 4.931], [3.106, 8.062, 4.931], [3.106, 4.988, 4.931], [3.106, 3.089, 4.931], [6.212, 0.014, 4.931], [6.212, 8.062, 4.931], [6.212, 4.988, 4.931], [6.212, 3.089, 4.931], [1.556, 7.475, 5.83], [1.554, 5.578, 5.82], [1.556, 2.5, 5.827], [1.553, 0.603, 5.824], [4.655, 7.476, 5.832], [4.657, 5.577, 5.824], [4.657, 2.497, 5.829], [4.658, 0.599, 5.836], [1.558, 4.993, 7.607], [4.656, 4.988, 7.612], [1.554, 9.962, 7.615], [4.656, 9.963, 7.638], [1.567, 3.092, 7.624], [4.657, 3.083, 7.626], [4.646, 8.064, 7.633], [1.558, 8.063, 7.633], [0.003, 5.584, 8.478], [3.104, 5.578, 8.507], [0.012, 0.597, 8.513], [0.013, 2.49, 8.498], [6.206, 7.48, 8.506], [3.091, 0.591, 8.526], [3.109, 2.488, 8.534], [3.102, 7.477, 8.549], [6.189, 4.983, 10.256], [3.137, 4.982, 10.3], [0.015, 3.107, 10.28], [6.187, 8.081, 10.304], [0.055, 9.976, 10.332], [3.14, 3.093, 10.361], [3.04, 9.981, 10.348], [3.104, 8.071, 10.408], [4.652, 0.625, 10.89], [1.546, 5.693, 10.941], [4.67, 5.495, 11.13], [4.723, 2.408, 11.162], [1.55, 2.57, 11.196], [4.688, 7.341, 11.182], [1.495, 7.504, 11.204], [1.549, 0.718, 11.246], [1.405, 3.478, 12.79], [1.268, 8.16, 12.863], [5.108, 2.238, 12.896], [4.912, 7.379, 12.936], [5.206, 4.772, 13.639], [5.325, 9.634, 14.128], [1.131, 1.135, 13.954], [1.139, 5.871, 14.122], [6.168, 8.032, 14.133], [1.996, 4.334, 14.301], [4.321, 1.391, 14.377], [3.088, 7.76, 14.399], [3.197, 2.782, 14.399], [3.169, 0.303, 15.361], [3.247, 5.277, 15.376], [1.084, 3.592, 15.567], [5.318, 7.039, 15.482], [1.07, 8.713, 15.517], [5.271, 1.94, 15.692], [4.288, 6.116, 16.887], [0.108, 2.843, 17.014], [2.119, 9.518, 16.882], [3.191, 7.798, 16.88], [5.291, 4.524, 16.939], [1.146, 1.204, 16.946], [1.131, 6.191, 16.875], [3.215, 2.887, 16.979], [5.248, 9.436, 16.94], [3.204, 5.336, 18.213], [5.313, 2.06, 18.377], [1.14, 8.672, 18.261], [1.154, 3.716, 18.273], [3.24, 0.411, 18.204], [5.276, 6.981, 18.248], [2.177, 4.541, 19.584], [4.216, 1.182, 19.624], [0.112, 7.803, 19.625], [1.139, 6.176, 19.615], [3.206, 2.85, 19.652], [5.266, 9.47, 19.625], [5.26, 4.55, 19.633], [1.127, 1.131, 19.606], [3.212, 7.812, 19.572], [1.107, 3.684, 20.96], [3.176, 0.328, 20.943], [5.275, 6.994, 21.041], [5.238, 1.937, 21.142], [1.132, 8.63, 20.989], [3.188, 5.348, 21.007], [0.231, 2.866, 22.254], [2.185, 9.462, 22.285], [4.136, 6.193, 22.367], [5.228, 4.418, 22.389], [1.169, 1.23, 22.344], [3.166, 7.801, 22.353], [3.195, 2.871, 22.267], [5.299, 9.46, 22.221], [1.09, 6.112, 22.295]]}}], "notes_on_the_results": {"notes": ["the search could add or remove atoms at the chemical potentials given, as if from a reservoir, and the interface energy includes what that gained; had the two crystals been their only source, with pure elements left over, the same cells would give 2.45 J/m², or less if those elements reacted in turn"]}, "run_times": ["structure search with the learned potential PET-MAD (220 atoms): 1,039 s on 16 vCPUs (AMD EPYC).", "r²SCAN relaxation in our DFT code (220 atoms): 395 s on 16 vCPUs (Intel Xeon).", "r²SCAN single point in our DFT code (220 atoms): 1,240 s on 16 vCPUs (AMD EPYC)."]}